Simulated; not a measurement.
{"formula": "ScVO4", "space_group": "I4_1/amd", "property": "point defect", "of": {"defect": "interstitial H"}, "method": {"name": "DD-RSH-CAM supercell at one k-point, with the atoms relaxed from where r²SCAN left them after a search in PBEsol, and corrected for its size, with r²SCAN's changes of energy in a larger supercell of 192 atoms", "program": "Our DFT code for the hybrid's energies, with VASP 6.6.1 for the search and the defect's orbitals, our DFT code for the band gap and the permittivities, and pydefect 0.10.1 for the correction", "known_error": "This sort of defect wasn't checked systematically, but donors' levels deeper than 0.1 eV were 0.4 eV from measured ones on average, and anion vacancies' 0.2 eV; those tests had no larger supercell and no relaxation in the hybrid. Those checks against measurement, and any on this hybrid's levels in the notes, took its energies from VASP, and weren't repeated with our DFT code's, which are used here."}, "notes": ["Charges from +1 to −1 were calculated, in a supercell of 72 atoms whose images lie 9.6 Å apart. There, at one mean-value k-point, away from Γ, VASP relaxed 13 defect structures with PBEsol, and then, with r²SCAN, the best at each charge that the defect held. A relaxation stops, often at its first step in the second functional, once it is predicted to gain under 4 meV more in the first or 8 meV in the second, and that gain is counted. One that runs out of steps may have up to 50 meV left. The size correction (after Kumagai and Oba) uses a static permittivity of 13 to 28 by axis.", "Only its likeliest places were calculated, so a lower one may have been missed. Only the nearest neighbours are listed, so longer bonds may be left out.", "The remaining notes are on the crystal's structure and ground state.", "In our tests on thirteen oxides of pentavalent V, the gap in r²SCAN was from 13% narrower than the measured one to 30% wider, and more often wider."], "values": {"host_band_gap_eV": 5.71, "stable_charges": [1, 0], "further_charges_may_be_stable": true, "transition_levels": [{"charges": "+1/0", "above_valence_band_eV": 3.4, "below_conduction_band_eV": 2.31}], "capture_of_a_carrier": {"charge_before": 0, "captures": "hole", "zero_phonon_line_eV": 3.4, "relaxation_energy_eV": 1.51, "mean_phonon_energy_meV": 87, "huang_rhys_factor": 17.3, "classical_barrier_to_nonradiative_capture_eV": 0.58, "emission_peak_if_radiative_eV": 1.88, "emission_width_at_300_K_eV": 0.89}}, "structure": {"origin_choice": 2, "cell": {"a": 6.781, "c": 6.116}, "sites": [["Sc", "4a", 0, 0.75, 0.125], ["V", "4b", 0, 0.25, 0.375], ["O", "16h", 0, 0.0571, 0.197]], "relaxed_in": "r²SCAN", "starting_structure": "a measured one from the Crystallography Open Database"}, "ground_state": {"method": "r²SCAN", "program": "our DFT code", "energy_above_hull_meV_per_atom": 0, "magnetic_order": "none"}, "notes_on_the_results": {"notes": ["VASP then relaxed the perfect cell and four of the defect's structures in DD-RSH-CAM, on the same lattice. The perfect cell's atoms moved by up to 0.03 Å, which gained 1.11 eV, and the defect's structures were given the same moves beforehand. The valence-band top is the perfect cell's highest level, moved by r²SCAN's step from its k-point to the true top. The gap of 5.71 eV is DD-RSH-CAM's by our DFT code on r²SCAN's structure, plus the 0.26 eV by which relaxing widened it at the cell's k-point. DD-RSH-CAM's share of exact exchange falls from 100% at short range to 21% at long range, which is the inverse of the crystal's electronic permittivity, and is half way between at 0.3 Å. Where a band edge is made of d levels whose shell isn't full, DD-RSH-CAM's gap can be far too wide: by 1 to 3 eV in the monoxides from MnO to NiO (Liu et al., 2020, J. Phys.: Condens. Matter 32, 015502). In our tests it is 0.7 eV too wide in TiO₂, whose shell is empty, and in LiCoO₂, whose cobalt has no moment, it is 6.5 eV where HSE06 gives 4.2. Our DFT code then relaxed each of VASP's DD-RSH-CAM supercells further, with its own PAW files, starting from VASP's spins, and sought no other spin. The hybrid's structures, energies and forces, the potentials for its size corrections and the perfect cell's moves, gain and levels are all our DFT code's. VASP's runs give only the shapes and heights of the defect's orbitals, which decide whether a state counts, and the atoms' shares of the spin.", "With r²SCAN, VASP also relaxed the states that are stable or nearly so in a larger supercell, of 192 atoms whose images lie 13.6 Å apart, and corrected them likewise. That changed their energies by +0.03 eV at +1 and +0.02 eV at 0. DD-RSH-CAM wasn't run in that cell, and its energies at those charges are given the same changes.", "As the Fermi level rises through the gap, the defect's charge goes from +1 to 0. (+1/0) lies 3.40 eV above the valence-band top and 2.31 eV below the conduction-band bottom. No negative state was found to be stable in the gap (but no starting structure put a second electron into the first one's distortion).", "Counting from the valence-band top, the study from r²SCAN's energies, in HSE06's gap of 4.2 eV, has (+1/0) at 3.15 eV. That puts (+1/0) 1.01 eV below HSE06's conduction-band bottom. That study's energy at a charge of 0 isn't plain r²SCAN's, whose self-interaction tends to spread a carrier. The trapped electron's energy is taken from its orbital, as calculated in the same structure without that carrier.", "At a charge of +1, it has 1 O at 0.96 Å. At a charge of 0, with one unpaired electron and 95% of the atoms' spin on one V, it has 1 O at 0.96 Å.", "With self-interaction taken out, the study in r²SCAN traps an electron 1.01 eV from the conduction-band bottom, at a charge of 0. Methods can differ by half an eV or more on such a carrier, even on one structure.", "At a charge of 0 the defect can capture a hole from the valence-band top, which frees 3.40 eV. The atoms then move, and give 1.51 eV to phonons, so the emission peaks at 1.88 eV. Of that relaxation, 0.34 eV is the correction for the cell's size, mostly for the ions' polarisation beyond it. The motion and its forces are only those within the cell. By the forces that set off that motion, the phonons' mean energy is 87 meV, and so the Huang–Rhys factor is 17. That makes the band 0.86 eV wide at half its height in the cold, and 0.89 eV at 300 K. The two states' parabolas cross 0.58 eV up, which is the classical barrier to capture without light. Any error in DD-RSH-CAM's gap passes into these energies. Stiff modes rule the phonons' mean energy, so the Huang–Rhys factor is a lower bound. This hybrid's light wasn't checked against measurement."]}, "run_times": {"this_property": ["Our DFT code, r²SCAN DFPT permittivity and Born charges with their ground state (12 atoms, 4×4×4 k-mesh, further k-points of its own for the field's response): 9 s on 4 vCPUs (Intel Xeon 6975P-C).", "Our DFT code, RPA@r²SCAN dielectric matrix at one q-point with its ground state (12 atoms, 4 k-points, 1,262 empty bands, 150 eV screening cutoff): 22 s on 16 vCPUs (AMD EPYC).", "Our DFT code, DD-RSH-CAM single point (12 atoms, 32 k-points): 17 s on 16 vCPUs (AMD EPYC).", "Our DFT code, r²SCAN single point (12 atoms, 4×4×4 k-mesh): 4 s on 4 vCPUs (Intel Xeon).", "Our DFT code, HSE06 single point (12 atoms, 32 k-points): 7 s on 16 vCPUs (AMD EPYC).", "Our DFT code, r²SCAN single point with band energies (12 atoms, 5×5×5 k-mesh, bands at 4 k-points): 4 s on 4 vCPUs (Intel Xeon).", "Our DFT code, r²SCAN DFPT Γ-point phonons, permittivity and Born charges with their ground state (12 atoms, 4×4×4 k-mesh, further k-points of its own for the field's response): 4 s on one H100 GPU.", "pydefect, finite-size charge corrections, 23 runs: 2 to 7 s each on 4 vCPUs, summing to 67 s.", "pydefect, finite-size charge corrections, 3 runs: 2 to 4 s each on 16 vCPUs, summing to 9 s.", "Our DFT code, DD-RSH-CAM single point of a supercell, 2 runs (1 k-point): 73 s (73 atoms) and 2.4 min (72 atoms) on 16 vCPUs (Intel Xeon).", "Our DFT code, DD-RSH-CAM further relaxation of a supercell's atoms, 5 runs (1 k-point): from 2.0 min (72 atoms, 3 steps) to 14 min (73 atoms, spin-polarised, 7 steps) on 16 vCPUs (Intel Xeon), summing to 35 min.", "Its runs, timed or not, include those on the perfect crystal, and the semilocal search for the defect's structures."]}}